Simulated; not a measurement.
{"formula": "MgCdPo2", "space_group": "R3m", "property": "relaxed structure and formation energy", "method": {"name": "r²SCAN+rVV10", "program": "our DFT code", "known_error": "On compounds with a large volume per atom in our tests, it missed measured formation enthalpies by 0.06 eV per atom and volumes by 1.7% on average."}, "notes": ["A learned potential took the relaxation's first steps, and DFT finished it. No distortion of lower symmetry was looked for, except any that an order of spins or orbitals brings, so the crystal may be unstable against one.", "The hull is built from a list of measured and predicted phases of these elements, in the same method. Most of those were relaxed by a learned potential and then loosely by DFT, which in a few left the potential's cell as it was.", "Without spin–orbit coupling, which lowers free atoms of Tl, Pb, Bi and Po, the cohesive energy is too high.", "The density takes Po's mass number as 209.", "A label such as Po1 counts that element's sites, in the structure's order.", "Nearly all the compounds of Po from which the hull is built are copies of like elements' compounds, so a missing competing phase is likelier than usual.", "Polonium has no stable isotope, so this crystal is radioactive.", "Without spin–orbit coupling, the gap in r²SCAN+rVV10 of a compound of Pb, Bi or Po can be far wider than the real one, as it is in PbTe and Bi₂Te₃.", "With spin–orbit coupling a gap in r²SCAN+rVV10 is usually too narrow, so it needn't be nearer the real one than the gap without."], "caution": "Some of these results are doubtful; see the notes after them.", "structure": {"cell": {"a": 4.719, "c": 23.04}, "sites": [["Mg", "3a", 0, 0, 0], ["Cd", "3a", 0, 0, 0.4985], ["Po", "3a", 0, 0, 0.3724], ["Po", "3a", 0, 0, 0.8753]], "relaxed_in": "r²SCAN+rVV10", "before_relaxation": {"source": "a calculated one, made by putting other elements into a structure from the Materials Project or the Crystallography Open Database, with its cell estimated from like compounds, by learned potentials and a fit to DFT's volumes", "space_group": "R3m", "cell": {"a": 4.745, "c": 23.182}, "sites": [["Mg", "3a", 0, 0, 0], ["Cd", "3a", 0, 0, 0.4994], ["Po", "3a", 0, 0, 0.3733], ["Po", "3a", 0, 0, 0.8757]]}}, "values": {"formation_energy_eV_per_atom": -0.514, "energy_above_hull_meV_per_atom": 4, "cohesive_energy_eV_per_atom": 2.52, "band_gap_eV": 0.64, "gap_is_direct": true, "least_direct_gap_eV": 0.64, "density_g_per_cm3": 6.22, "volume_Å3_per_atom": 37.03, "magnetic_order": "none", "formation_energy_with_spin_orbit_eV_per_atom": -0.417, "band_gap_with_spin_orbit_eV": 0.0, "states_at_fermi_level_with_spin_orbit_per_eV_per_atom": 0.008, "dimensions_of_bonding": 3, "is_polar": true, "nearest_neighbours_Å": {"Mg–Po": 2.87, "Cd–Po": 2.9}, "neighbours": {"Mg": "4 Po at 2.87 Å [tetrahedron]", "Cd": "4 Po at 2.90 Å [tetrahedron]", "Po1": "3 Mg at 2.87 Å and 1 Cd at 2.90 Å", "Po2": "1 Mg at 2.87 Å and 3 Cd at 2.90 Å"}, "lowest_mixture_of_other_formulas": [{"formula": "CdPo", "space_group": "F-43m", "share_of_atoms": 0.5, "formation_energy_eV_per_atom": -0.304}, {"formula": "MgPo", "space_group": "P6_3mc", "share_of_atoms": 0.5, "formation_energy_eV_per_atom": -0.733, "structure_is_by_analogy": true}], "energy_above_that_mixture_meV_per_atom": 4}, "notes_on_the_results": {"notes": ["The values with spin–orbit coupling rest on a further run, with no atom moved. All the others leave it out. In our tests on six compounds, our DFT code and VASP differed by 0.01 eV per atom on average in the coupling's effect on the formation energy. The states at the Fermi level that it has with the coupling are averaged over about 0.1 eV, and the mesh of k-points doesn't resolve so few.", "With a gap as narrow as this crystal's, r²SCAN+rVV10 can put the wrong valley lowest, as it does in Ge.", "The formation energy is relative to hcp Mg, hcp Cd and simple cubic Po.", "Another structure of this formula, one built by analogy with a form of MgCdTe₂, in space group I-42d, lies 1 meV per atom above the crystal, which counts as a tie, and has nearly the same volume.", "The relaxed crystal is itself among the listed phases, one built by analogy with a form of MgCdTe₂.", "No moments survive from a start with parallel spins.", "The band gap is direct, at Γ.", "With spin–orbit coupling any gap is at most 0.03 eV."]}, "run_times": {"relaxation_and_ground_state": ["Our DFT code, r²SCAN+rVV10 single point, 3 runs (4 atoms): from 9 s (256 k-points) to 19 s (64 k-points, spin-polarised) on 4 vCPUs (AMD EPYC), summing to 40 s.", "Our DFT code, r²SCAN+rVV10 relaxation, 2 runs (4 atoms): 32 s (256 k-points, 4 steps) and 58 s (108 k-points, 9 steps) on 4 vCPUs (AMD EPYC).", "Our DFT code, r²SCAN+rVV10 single point with band energies, 2 runs (4 atoms, 196 k-points): 15 s (bands at 3 k-points) and 25 s (bands at 98 k-points) on 4 vCPUs (AMD EPYC).", "Our DFT code, r²SCAN+rVV10+SOC single point with band energies (4 atoms, 108 k-points, bands at 6 k-points): 28 s on 4 vCPUs (AMD EPYC).", "Our DFT code, r²SCAN+rVV10+SOC single point with density of states (4 atoms, 864 k-points): 39 s on 16 vCPUs (AMD EPYC).", "Together these used 24 vCPU-minutes."]}}